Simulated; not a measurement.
{"formula": "Mg2Al3VS8", "space_group": "R-3m", "property": "relaxed structure and formation energy", "method": {"name": "r²SCAN", "program": "dft", "known_error": "On compounds other than oxides and halides in our tests, it missed measured formation enthalpies by 0.06 eV per atom and volumes by 1.6% on average. Its competing phases and elements may have used one too. Put on one zero, their energies agreed within 0.13 meV per atom in nine of ten, but about one magnetic run in fifty ended in another state."}, "notes": ["A learned potential took the relaxation's first steps, and DFT finished it. No distortion of lower symmetry was looked for, except any that an order of spins or orbitals brings, so the crystal may be unstable against one.", "The hull is built from a list of measured and predicted phases of these elements, in the same method. Most of those were relaxed by a learned potential and then loosely by DFT, which in a few left the potential's cell as it was.", "In our tests the cohesive energies of 22 transition metals missed by 0.4 eV per atom on average, and a compound carries its elements' errors in proportion.", "A label such as S1 counts that element's sites, in the structure's order.", "The formation energy is relative to hcp Mg, fcc Al, bcc V and orthorhombic S₈.", "Our list of phases has no other structure of this formula, so none was compared.", "The relaxed crystal is itself among the listed phases, one from the Materials Project.", "Its gap is called direct or indirect in the zone of the magnetic cell, which is twice as large as the crystal's primitive cell and folds its bands.", "r²SCAN can choose the wrong magnetic order, or give one to a crystal that really has none."], "caution": "Some of these results are doubtful; see the notes after them.", "structure": {"cell": {"a": 7.201, "c": 17.758}, "sites": [["Mg", "6c", 0, 0, 0.3744], ["Al", "9d", 0.5, 0, 0.5], ["V", "3a", 0, 0, 0], ["S", "6c", 0, 0, 0.2379], ["S", "18h", 0.1517, 0.8483, 0.0884]], "relaxed_in": "r²SCAN", "before_relaxation": {"source": "a calculated one from the Materials Project", "space_group": "R-3m", "cell": {"a": 7.241, "c": 17.815}, "sites": [["Mg", "6c", 0, 0, 0.3749], ["Al", "9d", 0.5, 0, 0.5], ["V", "3a", 0, 0, 0], ["S", "6c", 0, 0, 0.2378], ["S", "18h", 0.1509, 0.8491, 0.0879]]}}, "values": {"formation_energy_eV_per_atom": -1.358, "energy_above_hull_meV_per_atom": 33, "cohesive_energy_eV_per_atom": 4.39, "band_gap_eV": 0.76, "gap_is_direct": true, "least_direct_gap_eV": 0.76, "density_g_per_cm3": 2.73, "volume_Å3_per_atom": 18.99, "magnetic_order": "antiferromagnetic", "kind_of_order_is_decided_in_this_method": true, "net_moment_μB_per_formula_unit": 0.0, "dimensions_of_bonding": 3, "is_polar": false, "nearest_neighbours_Å": {"Mg–S": 2.42, "Al–S": 2.43, "V–S": 2.46}, "neighbours": {"Mg": "4 S at 2.42 Å [MgS₄ tetrahedron]", "Al": "6 S at 2.43 Å [AlS₆ octahedron, angles 84 to 96°]", "V": "6 S at 2.46 Å [VS₆ octahedron, angles 84 to 96°]", "S1": "1 Mg at 2.42 Å and 3 Al at 2.43 Å", "S2": "1 Mg at 2.42 Å, 2 Al at 2.43 Å and 1 V at 2.46 Å"}, "shortest_distances_of_other_pairs_Å": {"Al–Al": 3.6, "Al–V": 3.62}, "lowest_mixture_of_other_formulas": [{"formula": "MgAl2S4", "space_group": "Pnma", "share_of_atoms": 0.75, "formation_energy_eV_per_atom": -1.401, "structure_is_from": "the Materials Project"}, {"formula": "V5S8", "space_group": "C2/m", "share_of_atoms": 0.116, "formation_energy_eV_per_atom": -1.2, "structure_is_from": "the Materials Project"}, {"formula": "MgS", "space_group": "Fm-3m", "share_of_atoms": 0.071, "formation_energy_eV_per_atom": -1.677, "structure_is_from": "the Materials Project"}, {"formula": "V3S4", "space_group": "C2/m", "share_of_atoms": 0.062, "formation_energy_eV_per_atom": -1.304, "structure_is_from": "the Materials Project"}], "energy_above_that_mixture_meV_per_atom": 33}, "notes_on_the_results": {"notes": ["Through its 4 S, Mg shares corners with 9 Al and 3 V. Through its 6 S, Al shares edges with 4 Al and 2 V, and corners with 6 Mg. Through its 6 S, V shares edges with 6 Al, and corners with 6 Mg.", "In its magnetic order, a distortion strains the crystal by up to 0.5% and shifts atoms by up to 0.02 Å, which is averaged out in the structure that is given.", "Without a U, the gap in r²SCAN of a compound with moments on an open d shell can be several times too narrow."]}, "run_times": {"relaxation_and_ground_state": ["The learned potential PET-OMat, first guess at the structure, which DFT may not use (14 atoms): 9 s on 4 vCPUs (AMD EPYC).", "r²SCAN single point, 2 runs (14 atoms, spin-polarised): 14 s (4×4×4 k-mesh, light settings) and 22 s (50 k-points) on 4 vCPUs (AMD EPYC).", "r²SCAN single point, 3 runs (spin-polarised): from 10 s (14 atoms, 6×6×6 k-mesh, light settings) to 20 s (14 atoms, 7×7×7 k-mesh) on 16 vCPUs (AMD EPYC), summing to 44 s.", "r²SCAN relaxation (14 atoms, 196 k-points, spin-polarised, 5 steps): 50 s on 16 vCPUs (AMD EPYC).", "r²SCAN single point, 3 runs (14 atoms, light settings): from 11 s (6×6×6 k-mesh) to 28 s (4×4×4 k-mesh, spin-polarised) on 4 vCPUs (AMD EPYC), summing to 54 s.", "r²SCAN single point, 6 runs (spin-polarised): from 20 s (28 atoms, 108 k-points, light settings) to 44 s (28 atoms, 72 k-points) on 16 vCPUs (AMD EPYC), summing to 2.6 min.", "r²SCAN relaxation, 2 runs (spin-polarised): 21 s (14 atoms, 4×4×4 k-mesh, 7 steps) and 23 s (28 atoms, 36 k-points, 5 steps) on 16 vCPUs (AMD EPYC).", "r²SCAN single point with band energies, 3 runs (28 atoms, 72 k-points, spin-polarised): from 33 s (bands at 21 k-points) to 57 s (bands at 92 k-points) on 16 vCPUs (AMD EPYC), summing to 2.1 min.", "Together these used 2.0 vCPU-hours."]}}